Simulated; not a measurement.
{"formula": "SrZnF4", "space_group": "P2_1/c", "property": "elastic stiffness", "method": {"name": "r²SCAN, from the stresses under strains of about 1% with the atoms relaxed, at 0 K", "program": "dft", "known_error": "In our tests of r²SCAN on semiconductors and insulators without moments, the bulk modulus was typically 6% from the measured one (167 crystals), and the shear modulus 4%, mostly too high (57)."}, "notes": ["The constants are the independent ones, in Voigt's notation, with x along a and y in the plane of a and b.", "The first three moduli are a polycrystal's, as Hill's means of Reuss's and Voigt's bounds, and they give the sound speeds and the Debye temperature. The hydrostatic bulk modulus is a single crystal's, in the limit of zero pressure. The minimum conductivity is Cahill's estimate of what vibrations alone would carry in the same solid fully disordered, at high temperature, and isn't the crystal's.", "An elastically stable crystal can still have unstable vibrations.", "The remaining notes are on the crystal's structure and ground state.", "The gap of a halide in r²SCAN is typically 25 to 35% too narrow, by our tests."], "structure": {"cell": {"a": 7.609, "b": 5.563, "c": 7.981, "beta": 100.82}, "sites": [["Sr", "4e", 0.1692, 0.2307, 0.406], ["Zn", "4e", 0.3352, 0.7255, 0.1999], ["F", "4e", 0.11, 0.5076, 0.1624], ["F", "4e", 0.1568, 0.5081, 0.6364], ["F", "4e", 0.3285, 0.6637, 0.9452], ["F", "4e", 0.4357, 0.101, 0.789]], "relaxed_in": "r²SCAN", "starting_structure": "a calculated one from the Alexandria database"}, "values": {"bulk_modulus_GPa": 77.4, "shear_modulus_GPa": 24.6, "young_modulus_GPa": 66.6, "poisson_ratio": 0.36, "elastically_stable": true, "elastic_constants_GPa": {"C11": 104, "C12": 50.5, "C13": 56.6, "C22": 118, "C23": 74.2, "C33": 132, "C44": 44.2, "C55": 21.5, "C66": 12.6, "C15": -6.2, "C25": -5.8, "C35": -9.7, "C46": -5.7}, "density_g_per_cm3": 4.58, "hydrostatic_bulk_modulus_GPa": 75.1, "bulk_modulus_bounds_GPa": [75.1, 79.7], "shear_modulus_bounds_GPa": [21.9, 27.2], "universal_anisotropy_index": 1.3, "bulk_over_shear_modulus": 3.15, "young_moduli_along_x_y_z_GPa": [75.1, 72.5, 77.0], "linear_compressibilities_along_x_y_z_per_TPa": [6.28, 4.2, 2.83], "longitudinal_sound_speed_km_per_s": 4.9, "transverse_sound_speed_km_per_s": 2.31, "mean_sound_speed_km_per_s": 2.6, "debye_temperature_K": 323, "minimum_lattice_thermal_conductivity_W_per_m_K": 0.92}, "ground_state": {"method": "r²SCAN", "program": "dft", "energy_above_hull_meV_per_atom": 16, "magnetic_order": "none"}, "run_times": {"this_property": ["r²SCAN relaxation in a fixed cell for the elastic constants, 9 runs (24 atoms, 54 k-points): from 10 s (1 step) to 36 s (4 steps) on 16 vCPUs, summing to 3.4 min."]}}